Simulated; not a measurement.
{"formula": "C15H18N4O3", "space_group": "P2_1", "property": "band gap", "method": {"name": "HSE06, without phonons or spin–orbit coupling, but for the values that name the coupling", "program": "dft", "known_error": "In our tests on crystals of molecules or rare-gas atoms, HSE06's gap was 2 to 4.6 eV narrower than our G₀W₀'s and 3.8 narrower than one measured band gap, though 0.3 above one edge of absorption."}, "structure": {"cell": {"a": 7.496, "b": 9.212, "c": 10.155, "beta": 95.72}, "sites": [["C", "2a", 0.0058, 0, 0.0659], ["C", "2a", 0.049, 0.0584, 0.1914], ["C", "2a", 0.0607, 0.6642, 0.7595], ["C", "2a", 0.1426, 0.5504, 0.0137], ["C", "2a", 0.1815, 0.4999, 0.1542], ["C", "2a", 0.2115, 0.7121, 0.8396], ["C", "2a", 0.2396, 0.6296, 0.2405], ["C", "2a", 0.2522, 0.6583, 0.9685], ["C", "2a", 0.272, 0.083, 0.3747], ["C", "2a", 0.2511, 0.1897, 0.8872], ["C", "2a", 0.3024, 0.8642, 0.6671], ["C", "2a", 0.3005, 0.2915, 0.778], ["C", "2a", 0.4129, 0.7166, 0.0528], ["C", "2a", 0.4118, 0.1509, 0.9862], ["C", "2a", 0.4664, 0.238, 0.7164], ["H", "2a", 0.0287, 0.7092, 0.6618], ["H", "2a", 0.0634, 0.4488, 0.1887], ["H", "2a", 0.0935, 0.9189, 0.0293], ["H", "2a", 0.133, 0.7111, 0.2366], ["H", "2a", 0.1435, 0.2392, 0.9361], ["H", "2a", 0.1812, 0.0791, 0.4524], ["H", "2a", 0.1751, 0.9218, 0.6465], ["H", "2a", 0.1962, 0.0915, 0.8386], ["H", "2a", 0.2724, 0.5992, 0.3433], ["H", "2a", 0.2888, 0.4182, 0.1628], ["H", "2a", 0.2992, 0.1964, 0.3518], ["H", "2a", 0.3099, 0.7743, 0.5975], ["H", "2a", 0.327, 0.4014, 0.8179], ["H", "2a", 0.3965, 0.0283, 0.409], ["H", "2a", 0.4126, 0.9389, 0.6566], ["H", "2a", 0.3926, 0.1868, 0.0861], ["H", "2a", 0.4176, 0.8342, 0.037], ["H", "2a", 0.4289, 0.0333, 0.9897], ["O", "2a", 0.2006, 0.0065, 0.259], ["O", "2a", 0.326, 0.8146, 0.8009], ["O", "2a", 0.4725, 0.2357, 0.5959], ["N", "2a", 0.1286, 0.4423, 0.4893], ["N", "2a", 0.1451, 0.2948, 0.6786], ["N", "2a", 0.1496, 0.3737, 0.5825], ["N", "2a", 0.401, 0.6911, 0.1945]], "relaxed_in": "r²SCAN+rVV10", "starting_structure": "a measured one from the Crystallography Open Database"}, "values": {"band_gap_eV": 4.36, "gap_type": "direct", "valence_top_at": "Γ", "conduction_bottom_at": "Γ", "least_direct_gap_eV": 4.36, "band_gap_with_spin_orbit_eV": 4.36}, "ground_state": {"method": "r²SCAN+rVV10", "program": "dft", "energy_above_hull_meV_per_atom": 256, "band_gap_eV": 3.39, "magnetic_order": "none"}, "notes_on_the_results": {"notes": ["Spin–orbit coupling doesn't change the gap in r²SCAN on this structure, and so is taken not to change HSE06's."]}, "run_times": {"this_property": ["HSE06 single point with band energies (80 atoms, 12 k-points, bands at 6 k-points): 32 s on 32 vCPUs (Intel Xeon).", "r²SCAN single point, 2 runs (80 atoms): 12 s (18 k-points) and 39 s (60 k-points) on 16 vCPUs (Intel Xeon).", "r²SCAN single point with band energies, 2 runs (80 atoms, 18 k-points): 25 s (bands at 20 k-points) and 62 s (bands at 59 k-points) on 16 vCPUs (Intel Xeon).", "r²SCAN+SOC single point with band energies (80 atoms, 18 k-points, with a search for the band edges over many further k-points): 5.2 min on 16 vCPUs (Intel Xeon).", "Together these used 2.3 vCPU-hours.", "Of these, the runs added for a study of the band edges with spin–orbit coupling (methods run: r²SCAN, r²SCAN+SOC) used 2.0 vCPU-hours.", "A calculation may also rest on runs that weren't added for it."]}}